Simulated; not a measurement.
{"formula": "AgV4Se8", "space_group": "C2/m", "property": "magnetic ground state among collinear orders", "method": {"name": "r²SCAN", "program": "dft", "known_error": "On metals of V to Ni other than oxides and halides in our tests, it told rightly whether a magnet has a net moment or is an antiferromagnet in 82 of 96, made strong magnets' net moments 14% too large on average, and gave moments to 13 of 22 that have no magnetic order. Its competing phases and elements may have used any of our builds. Put on one zero, their energies agreed within 0.13 meV per atom in nine of ten, but about one magnetic run in fifty ended in another state."}, "notes": ["The moments are spins alone, and a site's is that within a sphere whose radius is about 0.4 of its atom's shortest bond.", "A label such as V1 counts that element's sites, in the structure's order.", "Plain r²SCAN's moments in the antiferromagnetic metals that we tested were about right where the measured ones are large, but 1 to 2 μB too high where those are about 2 μB or less. Plain r²SCAN also gives moments, small or large, to many metals that have no magnetic order.", "Without a U, r²SCAN can turn an insulating sulfide or selenide with moments into a metal, as r²SCAN did GaV₄S₈ in our tests, though most such metals had no gap in HSE06 either."], "caution": "Some of these results are doubtful; see the notes after them.", "values": {"magnetic_order": "antiferromagnetic", "kind_of_order_is_decided_in_this_method": false, "net_moment_μB_per_formula_unit": 0.0, "site_moments_μB": {"V1": [1.48, -1.48], "V2": [1.38, -1.38], "Se1": [0.09, -0.09], "Se2": [0.12, -0.12], "Se3": [0.13, -0.13]}, "list_of_orders": [{"order": "the ground state's order (spins opposed in none of the V1–V1 pairs at 3.10 Å, none of the V2–V2 pairs at 3.60 Å and all at 6.32 Å)", "energy_meV_per_magnetic_atom": -1.4}, {"order": "parallel spins", "energy_meV_per_magnetic_atom": 0}, {"order": "spins opposed in none of the V1–V1 pairs at 3.10 Å, half of the V2–V2 pairs at 3.60 Å and none at 6.32 Å", "energy_meV_per_magnetic_atom": 32}, {"order": "spins opposed in all of the V1–V1 pairs at 3.10 Å, half of the V2–V2 pairs at 3.60 Å and none at 6.32 Å", "energy_meV_per_magnetic_atom": 143}]}, "structure": {"cell": {"a": 12.192, "b": 7.121, "c": 8.693, "beta": 132.16}, "sites": [["Ag", "2a", 0, 0, 0], ["V", "4h", 0, 0.2826, 0.5], ["V", "4i", 0.2642, 0, 0.4866], ["Se", "4i", 0.0102, 0, 0.6975], ["Se", "4i", 0.4606, 0, 0.2479], ["Se", "8j", 0.2253, 0.2594, 0.2713]], "relaxed_in": "r²SCAN", "starting_structure": "a calculated one from the Alexandria database"}, "ground_state": {"method": "r²SCAN", "program": "dft", "energy_above_hull_meV_per_atom": 5}, "notes_on_the_results": {"notes": ["By their coarse meshes of k-points, the list's energies can be several meV off.", "The magnetic order is undecided, since the lowest states are too close to rank with confidence. One of them has a net moment of 5.3 μB per formula unit, and the values are for another. Spins are parallel out to 6.24 Å, and opposed in all of the V2–V2 pairs at 6.32 Å and in all of the V1–V1 pairs at 6.47 Å. The spins form alternating (001) layers, 6.4 Å apart.", "This is the lowest state found from 22 collinear starts. The list's distances and energies, per V, are from rougher runs with fewer k-points, on the structure relaxed from parallel spins. With the full k-points, and relaxed only where that promised a gain, this state lies 1.3 meV per V below parallel spins. Relaxing this order promised next to no gain, so its structure is the one to which the parallel start relaxed. The list leaves out further states, from +33 up."]}}